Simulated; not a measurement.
{"material": "amorphous Ta₉₃Ti₇ oxide", "nominal_atomic_percent": {"O": 71.14, "Ta": 26.84, "Ti": 2.02}, "how_its_cells_were_made": "The learned potential PET-MAD-S 1.6 cooled 6 melts of about 97 atoms (starting temperature 4000 to 4500 K) at 89 to 99 K/ps, with its pressure corrected to DFT's, to 45% of their starting temperature, and then to 300 K in a few ps. VASP, in r²SCAN+rVV10 without spin, then relaxed each glass's atoms and volume at 0 K. Springs kept the hot anions from pairing. So fast a quench leaves more disorder than a real glass has, and the composition may really crystallise or unmix.", "cell": "Number 5 of 6. One cell's values scatter about the glass's.", "atoms_in_the_cell": {"O": 69, "Ta": 26, "Ti": 2}, "structure": {"method": "A learned potential's quench, last relaxed in r²SCAN+rVV10 by our DFT code.", "cubic_cell_side_angstrom": 11.032, "positions_angstrom": {"O": [[10.29, 5.63, 6.58], [2.56, 4.41, 10.59], [4.26, 7.99, 8.1], [9.0, 10.69, 8.81], [5.97, 4.55, 3.92], [3.34, 4.02, 5.21], [1.65, 6.51, 2.6], [2.84, 6.67, 9.99], [7.22, 10.19, 0.55], [2.51, 8.82, 3.76], [2.58, 1.76, 3.68], [4.65, 6.17, 0.59], [0.87, 2.55, 10.36], [9.46, 2.39, 6.83], [7.84, 8.67, 7.43], [2.13, 6.63, 7.49], [0.73, 3.51, 6.67], [6.46, 7.1, 9.03], [10.77, 8.44, 1.03], [4.54, 5.41, 8.61], [8.17, 9.03, 3.19], [1.02, 4.42, 1.41], [9.9, 5.44, 3.61], [6.85, 4.45, 9.63], [6.25, 6.58, 6.53], [5.63, 10.27, 7.67], [1.4, 6.49, 5.07], [8.28, 4.76, 7.53], [5.04, 1.43, 5.91], [9.66, 8.13, 5.73], [9.87, 0.24, 0.51], [2.78, 3.31, 8.45], [6.79, 4.12, 1.2], [9.36, 10.6, 5.89], [9.37, 0.27, 3.38], [9.3, 5.53, 10.59], [0.31, 10.05, 3.59], [9.69, 3.66, 1.06], [1.15, 4.05, 3.97], [4.34, 10.76, 3.75], [5.35, 8.73, 2.33], [7.7, 1.91, 10.6], [0.39, 1.99, 2.28], [0.62, 6.25, 11.01], [5.55, 8.84, 5.42], [9.59, 3.4, 9.46], [0.47, 9.13, 7.22], [5.86, 3.83, 6.67], [2.11, 9.11, 9.43], [3.59, 4.92, 2.35], [5.33, 2.2, 3.19], [7.47, 2.03, 5.04], [0.25, 1.48, 5.07], [2.57, 1.37, 6.57], [4.57, 8.87, 10.56], [10.57, 7.88, 3.53], [8.25, 7.83, 0.37], [2.26, 0.4, 10.36], [3.56, 2.27, 0.84], [9.97, 8.13, 9.07], [4.13, 1.27, 8.92], [9.5, 2.87, 3.86], [0.52, 4.85, 8.86], [6.82, 6.69, 2.24], [1.44, 10.29, 1.52], [4.07, 10.81, 1.21], [2.49, 8.06, 1.03], [4.07, 6.82, 4.18], [3.14, 9.88, 6.75]], "Ta": [[2.75, 2.23, 10.16], [9.97, 7.32, 10.75], [8.34, 0.21, 10.52], [0.05, 4.25, 10.72], [2.59, 5.15, 8.67], [9.59, 9.31, 7.53], [5.97, 8.4, 7.22], [4.78, 7.13, 9.88], [5.87, 2.88, 5.0], [2.49, 5.94, 0.87], [7.17, 8.56, 1.75], [10.88, 0.31, 2.13], [3.91, 1.25, 2.54], [10.66, 3.86, 2.79], [10.58, 6.52, 5.01], [2.78, 5.47, 4.11], [10.1, 4.01, 7.66], [4.18, 0.46, 7.26], [1.12, 8.47, 2.5], [5.71, 5.21, 2.18], [2.93, 9.84, 0.12], [9.39, 1.48, 5.18], [4.39, 8.91, 3.93], [2.22, 8.55, 7.71], [1.79, 2.58, 5.42], [6.49, 5.19, 7.78]], "Ti": [[9.67, 9.46, 4.27], [8.03, 3.84, 10.74]]}}, "density": {"method": "The volume that VASP's r²SCAN+rVV10 gave after the learned potential's quench.", "known_error": "It was 4% from the measured density (root mean square) in 45 oxide glasses and dense films.", "g_per_cm3": 7.3}, "thermal_conductivity": {"method": "Calculated by the harmonic theory of Allen and Feldman, in r²SCAN+rVV10 without spin, by our plane-wave PAW DFT code. That relaxed the cell's atoms again at its volume, to 0.003 eV/Å, and found its force constants by perturbation theory, at 500 eV and Γ. They were interpolated to 4×4×4 wavevectors, with the long-ranged forces of the Born charges. A mode's diffusivity sums its couplings to the others by the heat flux, and we gave that sum's delta function a Gaussian's standard deviation of 1.2 meV, which is four spacings of the lower half of the modes. The modes have Bose–Einstein statistics, and the structure is frozen at every temperature. Anharmonicity, the long free paths of sound waves, any electrons' heat and a film's interfaces are left out.", "known_error": "It usually reads low, and it failed its check on films. For about 55 bulk oxide glasses at room temperature, it gave a median 0.8 of the measured value, and 0.65 to 1.1 for eight in ten. About a quarter of those were measured as diffusivities, which we multiplied by our own heat capacities. For 19 oxide and nitride films the median was 0.8 too, but that range was 0.5 to 1.6, and it predicted the changes between one laboratory's films no better than assuming none. In–Zn and In–Ga–Zn oxides read 0.45 to 0.75, and no oxide of Hf or Zr could be checked. Other temperatures are nearly unchecked, and the cold values can be much lower still, as Si₃N₄'s was at 100 K.", "cautions": ["Some of these results are doubtful; see the notes after them."], "at_300_k_w_per_m_k": 0.691, "along_x_y_and_z_at_300_k_w_per_m_k": [0.65, 0.776, 0.646], "by_temperature_w_per_m_k": {"100 K": 0.364, "150 K": 0.489, "200 K": 0.578, "250 K": 0.643, "300 K": 0.691, "400 K": 0.754, "500 K": 0.79, "600 K": 0.813}, "notes_on_the_results": {"cautions": ["In this cell, some interpolated modes away from Γ are imaginary, and are left out."]}}, "dielectric_response": {"method": "Perturbation theory in r²SCAN+rVV10 by our DFT code, on a shifted 2×2×2 mesh, with the ions' part from the harmonic modes at Γ. One soft mode can dominate that part in a cell.", "known_error": "These weren't themselves checked against measurements. In 356 oxide cells both constants were a median 2% above those of a method in VASP, whose static constant erred by about 25% against measured oxides. That one was 1.6 to 1.8 times too high for five of nine films with much La or Zr, and only 0.4 to 0.6 of the four highest measured constants, those of Nb₂O₅, SrTa₂O₆, LaLuO₃ and a bismuth borate.", "electronic_dielectric_constant": 4.42, "static_dielectric_constant": 20.0, "mean_born_charges_e": {"O": -2.54, "Ta": 6.34, "Ti": 5.3}}, "run_times": ["r²SCAN+rVV10 relaxation, perturbation theory with a field and Allen–Feldman sums in our DFT code (97 atoms): 557 s on 16 vCPUs (AMD EPYC)."]}